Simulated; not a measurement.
{"formula": "Ca2Ru3O8", "space_group": "C2/m", "property": "lattice thermal conductivity", "of": {"temperature_K": 300}, "method": {"name": "the phonons' Boltzmann equation with three-phonon, four-phonon and isotope scattering but none by spins, and wave-like tunnelling between branches, on forces from r²SCAN", "program": "The DFT code, phono3py 4.13 and FourPhonon 1.3, with our own scripts for the force constants", "known_error": "Our test against measurement left out runs that failed such a check."}, "notes": ["The crystal is taken as perfectly ordered, and any mixing of its elements on one kind of site, as in a solid solution, would usually lower the conductivity, and greatly if their masses differ widely.", "An element's sites are numbered in the order in which the structure lists them.", "Wavevectors q are in the reciprocal axes of the conventional cell.", "The remaining notes are on the crystal's structure and ground state.", "r²SCAN can choose the wrong magnetic order, or give one to a crystal that really has none."], "caution": "Some of these results are doubtful; see the notes after them.", "structure": {"cell": {"a": 11.111, "b": 6.291, "c": 5.067, "beta": 110.21}, "sites": [["Ca", "4i", 0.2776, 0, 0.8402], ["Ru", "2a", 0, 0, 0], ["Ru", "4h", 0, 0.258, 0.5], ["O", "4i", 0.0982, 0, 0.4168], ["O", "4i", 0.4013, 0, 0.5588], ["O", "8j", 0.1086, 0.2183, 0.9]], "relaxed_in": "r²SCAN", "starting_structure": "a calculated one from the Alexandria database"}, "values": {"conductivity_W_per_m_K": null}, "ground_state": {"method": "r²SCAN", "program": "dft", "energy_above_hull_meV_per_atom": 35, "magnetic_order": "antiferromagnetic"}, "notes_on_the_results": {"notes": ["The conductivity isn't settled, since the fitted force constants miss the cubic forces by 30.1%, where the limit is 25%. That is a failure of the fit, which in a magnet or a metal can come of the electrons changing their state as the atoms move.", "The solution itself came to 7.51 W/(m K), as a mean over directions. That and the figures below may be far off, and count as no values. The force constants were fitted to the forces in 54 randomly displaced supercells, with Born charges found by perturbation theory with PBEsol+U, on the crystal as relaxed in that, with a U of 3.5 eV on Ru.", "By direction, the solution came to 5.69 W/(m K) along a, 9.99 along b and 6.95 along c.", "The forces are those of the antiferromagnetic state that was calculated, at 0 K. Its spins then have less symmetry than the crystal, so the fit averages the force constants over their domains, and misses the harmonic forces by 2.6%. Heat that the spins carry is left out, and so is their scattering of phonons. That scattering would lower the lattice's part, above all where the spins are disordered. In our test at 300 K, MnF₂, MnO and MnTe, and NiO and Fe₂O₃ with a U, came out at 0.7 to 1.4 times their measured conductivities, but Cr₂O₃ at 3.4 times.", "The heat capacity is 2.51 MJ/(m³ K). In displacements as large as classical thermal motion's, the cubic forces are 18% of the harmonic ones. The strongest bonds set that figure, which says little of a loosely held atom. Over all the modes, most of which carry little heat, the phonons' widths are on average 1.4% of their frequencies. Four-phonon collisions make 4% of the scattering of those that carry the heat.", "Half of the heat is carried by phonons below 70 cm⁻¹, and nine tenths below 189, in a spectrum that reaches 660. Half is carried by free paths of over 31 nm, in modes that hold 1.3% of the heat capacity. Half is carried by phonons that are faster than 3.1 km/s, and half by those that live longer than 9.0 ps. These medians follow whichever modes still carry the heat, so more scattering can raise them.", "By frequency, in steps of 50 cm⁻¹ from zero, the shares of the heat are 30, 40, 14, 8, 4 and 1%, with 4% above 300. By branch, counted from the lowest at each wavevector, the first 6 carry 22, 28, 27, 3, 3 and 2%, and the other 33 together 15%.", "These are the 8 modes with the largest shares of the heat on this mesh of 630 wavevectors, each with its number of equivalent wavevectors, its frequency, speed and lifetime, and their joint share: branch 3 at q = (1/5, 0, 0), ×2, 38 cm⁻¹, 5.8 km/s, 71 ps, 4.1%; branch 3 at q = (0, 1/7, 0), ×2, 55 cm⁻¹, 7.0 km/s, 26 ps, 2.8%; branch 3 at q = (1/5, 1/7, 0), ×4, 62 cm⁻¹, 6.4 km/s, 16 ps, 2.2%; branch 2 at q = (1/5, 1/7, 0), ×4, 35 cm⁻¹, 3.6 km/s, 48 ps, 2.1%; branch 3 at q = (0, 1/7, 1/9), ×4, 70 cm⁻¹, 6.4 km/s, 12 ps, 1.7%; branch 2 at q = (0, 1/7, 0), ×2, 25 cm⁻¹, 3.3 km/s, 65 ps, 1.5%; branch 3 at q = (1/5, 1/7, −1/9), ×4, 67 cm⁻¹, 5.9 km/s, 13 ps, 1.5%; branch 3 at q = (0, 0, 1/9), ×2, 46 cm⁻¹, 5.8 km/s, 19 ps, 1.3%. The modes nearest Γ also stand for the longer waves that the mesh misses, so their shares, and those of the lowest frequencies, depend on the mesh.", "It would be 4% higher without four-phonon scattering, 1% higher with one isotope of each element, and the same by relaxation times, which treat every collision as resisting the flow. Tunnelling between modes gives 4% of it, or 0.28 W/(m K), which is left out of the shares of the heat above. Our own correction for the longest sound waves, which phono3py's mesh samples poorly, gives 12% of the conductivity. In grains of 100 nm, whose walls scatter every phonon, it is 5.16 W/(m K), or 69% as much. Of the heat in those grains, tunnelling aside, half is carried below 86 cm⁻¹ and nine tenths below 225, and the lowest three branches carry 68%. With the bulk crystal's tunnelling, the conductivity within such a grain is 3.62 W/(m K) along a, 7.14 along b and 4.92 along c. Tunnelling isn't calculated again for the mean values without four-phonon scattering, with one isotope of each element and in grains, but is held at 0.28 W/(m K).", "By the fitted force constants, the lowest optical mode at Γ is 134 cm⁻¹, with 74% of its kinetic energy on Ru (74% on Ru2), 14% on O (14% on O3) and 11% on Ca; and the lowest mode of the waves that double the cell, at the zone-boundary point q = (1, 0, 0), is 61 cm⁻¹, moving the atoms mostly along b, with 73% of its kinetic energy on Ru (59% on Ru2 and 14% on Ru1) and 25% on O.", "A separate calculation of its harmonic spectrum, by frozen waves, found no imaginary mode at its own wavevectors.", "The remaining notes are on the crystal's structure and ground state.", "Without a U, the gap in r²SCAN of a compound with moments on an open d shell can be several times too narrow.", "The ground state leaves out spin–orbit coupling, which is strong on Ru, and can change or remove the moments, and with them the order and any gap."]}, "run_times": {"this_property": ["Drawing of randomly displaced supercells: 2 s on 4 vCPUs (Intel Xeon).", "r²SCAN single point, 56 runs (spin-polarised): from 1.8 min (78 atoms, 3×3×3 k-mesh) to 12 min (104 atoms, 24 k-points) on 16 vCPUs (AMD EPYC), summing to 4.9 h.", "r²SCAN single point, 2 runs (130 atoms, 48 k-points, spin-polarised): 8.2 to 15 min each on 32 vCPUs (AMD EPYC).", "PBEsol+U single point, 3 runs (26 atoms, spin-polarised): from 9 s (30 k-points) to 43 s (140 k-points) on 16 vCPUs (AMD EPYC), summing to 63 s.", "PBEsol+U search for the lowest filling of the orbitals (26 atoms, 12 k-points, spin-polarised, light settings): 2.7 min on 4 vCPUs (AMD EPYC).", "PBEsol+U relaxation (26 atoms, 30 k-points, spin-polarised, 6 steps): 19 s on 16 vCPUs (AMD EPYC).", "PBEsol+U single point with band energies, 3 runs (26 atoms, 140 k-points, spin-polarised): from 38 s (bands at 15 k-points) to 50 s (bands at 135 k-points) on 16 vCPUs (AMD EPYC), summing to 2.1 min.", "PBEsol+U DFPT permittivity and Born charges with their ground state (26 atoms, 80 k-points, 320-point k-mesh for the field's response in a reduced basis, spin-polarised): 14 min on 32 vCPUs (AMD EPYC).", "phono3py and FourPhonon, phonon Boltzmann transport with three-phonon scattering and randomly sampled four-phonon processes, after a fit of force constants to given forces (13 atoms, 630 three-phonon q-points): 9.9 min on 16 vCPUs (Intel Xeon).", "Together these used 103 vCPU-hours."]}}